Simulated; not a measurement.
{"formula": "NaCa2AsO", "space_group": "P4/mmm", "property": "band gap", "method": {"name": "HSE06, without phonons or spin–orbit coupling, but for the values that name the coupling", "program": "dft", "known_error": "In our tests on 150 semiconductors to which it gave 1 to 4 eV, HSE06 missed the measured gap by 0.3 eV on average, and was up to about 1 eV too narrow in ionic ones."}, "values": {"band_gap_eV": 1.67, "gap_type": "direct", "valence_top_at": "Γ", "conduction_bottom_at": "Γ", "least_direct_gap_eV": 1.67, "band_gap_with_spin_orbit_eV": 1.63}, "structure": {"cell": {"a": 4.666, "c": 4.444}, "sites": [["Na", "1a", 0, 0, 0], ["Ca", "2e", 0, 0.5, 0.5], ["As", "1c", 0.5, 0.5, 0], ["O", "1b", 0, 0, 0.5]], "relaxed_in": "r²SCAN", "starting_structure": "a calculated one from the Alexandria database"}, "ground_state": {"method": "r²SCAN", "program": "dft", "energy_above_hull_meV_per_atom": 50, "band_gap_eV": 1.3, "magnetic_order": "none"}, "notes_on_the_results": {"notes": ["The gap with spin–orbit coupling is HSE06's, less the 0.04 eV that the coupling takes from the gap in r²SCAN on this structure."]}, "run_times": {"this_property": ["HSE06 single point (5 atoms, 192 k-points): 11 s on 16 vCPUs (Intel Xeon).", "r²SCAN+SOC single point with band energies (5 atoms, 5×5×5 k-mesh, with a search for the band edges over many further k-points): 5 s on 16 vCPUs (Intel Xeon).", "Together these used 4.3 vCPU-minutes.", "Of these, the runs added for a study of the band edges with spin–orbit coupling (methods run: r²SCAN+SOC) used 80 vCPU-seconds.", "A calculation may also rest on runs that weren't added for it."]}}